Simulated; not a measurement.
{"film": "amorphous In–W oxide (In:W = 14:1)", "defect": "a proton", "series": "Protons in whole cells of amorphous oxides, from film to film", "method": "Plane-wave PAW DFT in our DFT code, at the one k-point (¼, ¼, ¼) and at the film's own fixed lattice. r²SCAN found the structures, with the middle of a smooth cutoff at 330 eV in the searches and then at 540 eV. HSE06, DD-PBE0 and HISS are single points at those structures, at 510 eV. DD-PBE0 has 1/ε∞ = 0.24 of exact exchange, by the film's calculated ε∞, and HISS is a double range-separated hybrid. An even number of electrons was relaxed without spin, and then tested for a lower magnetic state in r²SCAN, but in the hybrids' single points only where W has about a fifth or more of r²SCAN's highest filled level. \"HSE06, relaxed\" has each structure converged again in HSE06. The search alone was at the k-point (½, ½, ½). A site is named by the metals about its O in the perfect film. The proton was relaxed from three starts on every O, and from more on the lower ones, with no anneal of the film. The hydride was relaxed in holes throughout the cell, and again about the lowest. No search was made for single electrons on one or two W ions, which r²SCAN may not hold. A minimum or a hop wasn't kept if its atoms that move over 0.5 Å are 20 or more, and form a chain across the cell, and so join their own images. A glass can relax for good when it's disturbed. So at low or limiting minima the defect was undone and the film relaxed, and any gain of over 0.05 eV was added back there, and at each minimum that is nearer to that film than to the first. That test can miss a gain, so a low site may still owe some of its depth to one. It can also find a gain that a form hadn't taken, which puts that form too high. At −1, H was also searched throughout the cell as a hydroxyl beside two electrons that metals trap, mostly by drawing two metals together as the O between them made way, or by making room for a lone pair on any Sn, Sb or Ge. That search was at (¼, ¼, ¼), and passed over any form whose undoing left the glass itself lower. Each such form has its own correction for images. It had no hops, so how fast it arises is unknown. The table's energies are r²SCAN single points at 540 eV on the search's structures. An O's lowest minimum may also be one that the search for hops came upon, and the low sites were searched hardest. The cell's lowest were relaxed again at 540 eV. A formation energy has the Fermi level at the same method's conduction edge, with the atoms at rest, counts O from ½O₂ and H from ½H₂, and has Kumagai and Oba's correction for a charge's images, as the mean over the cell's converged structures at that charge. The level is the Fermi level at which the lowest forms that were found at the two charges tie, wherever they lie in the cell. It's counted from that edge, so one in the gap is negative. Lengths, charges and harmonic wavenumbers are r²SCAN's. A metal counts as bonded to O and to H within 2.65 and 2.45 Å for In and 2.55 and 2.25 Å for W. A bond to O is broken or made if it passes that by 0.15 Å on both sides.", "film's_making": "The film is modelled by 6 cubic and periodic cells of 156 atoms, with no surface and no hydrogen of their own. They're fully oxidised (In at +3, W at +6), so no cation dopes them, and they have no carriers. A learned potential cooled each from a melt, at 30 K/ps from 1,900 to 700 K, at no pressure. Its cations began mixed at random, and cells so small can't show whether they would separate. 1 more of this film's cells was dropped for beginning to crystallise. r²SCAN relaxed the cells to zero pressure, though a cube keeps a shear stress, mostly of 1 to 2 GPa, and aged them: it put a vacancy (neutral, and +2) or a proton at each O, or a hydride beside each metal atom, relaxed, undid that and relaxed again, and kept forms that were over 0.04 eV lower with no O–O or metal–metal bond. A wider search can still find lower ones. A sputtered or ALD film isn't made so, and its structure may differ.", "known_errors": "The following tests are of the same methods in amorphous In–Ga–Zn oxides, and not in this film. In six cells of different compositions, r²SCAN's search for the proton went on with more starts at every O and about 70% more hops, which lowered the lowest site in one, by 0.06 eV. An anneal by a learned potential, of 32 ps at up to 900 K, then led to a deeper site in two, by 0.12 and 0.18 eV (9 and 15% of the long-range barrier), or in all six, by up to 0.5, if changes that span the cell count. None of those cells was of lowered density. Some of a site's depth in a hybrid may be a gain of the film's that r²SCAN lacks. The remaining tests were of defects at single sites in such films. Forms in five compositions were relaxed again in cells eight times as large, in r²SCAN at the lower cutoff and with no new search. Some bare vacancies then gave their electrons to the band, and fell by 0.4 to 1.5 eV (30% of r²SCAN's gap or more), so the small cell can hold forms that a film wouldn't. They were all three neutral ones whose filled level lay within 0.3 eV of the conduction edge, three of 13 from there to 0.7, and seven of nine at +1 within 0.6, but none of 13 deeper forms. With electrons kept at the defect, 39 levels moved by 0.05 eV (root mean square; 4% of that gap), and 81 formation energies by 0.06, but 20 others, in which more than five atoms move over 0.5 Å, by 0.18 (15%). At the same structures, 16 r²SCAN levels differed in VASP by 0.04 eV, and 40 formation energies by 0.07 (root mean squares; 3 and 5% of the gap). From each method's conduction edge, 29 levels lay on average 0.57 eV higher in r²SCAN than in the RPA with G₀W₀'s edge, and 0.40 higher in HSE06 (19 and 14% of G₀W₀'s gap). DD-PBE0's and HISS's differed from the RPA's by 2 and 5% of it (root mean squares), though their gaps are 17% wider. Those tests were made before the hydroxyl was searched at −1. With about twice the starts its energy stayed within 0.05 eV at 17 of 24 sites, fell at six, by up to 0.3 eV (about 25% of r²SCAN's gap), and rose at one, by 0.4. A site then also starts from the whole cell's other minima, which lowered about one in eight, by a median of 0.3 eV and up to 1.2. Others may be missed by as much. In cells eight times as large, 20 forms with two electrons trapped beside one H were relaxed again too. Five of the nine whose filled level lay over r²SCAN's conduction edge or within 0.3 eV of it gave them to the band, but none of 11 deeper ones. With their electrons kept, their levels moved by 0.05 eV (root mean square; 3% of r²SCAN's gap). With the hydroxyl, 13 r²SCAN levels differed in VASP by 0.02 eV (2% of the gap), and 11 lay on average 0.57 eV over the RPA's, HSE06's 0.36 over, DD-PBE0's 0.04 under and HISS's 0.06 over (19, 12, 1 and 2% of G₀W₀'s gap). The correction for images puts its whole charge at the H, which by a model of two point charges lowers its level by about 0.02 eV.", "lab_check": "Nothing that this method gives for defects in this film has been checked against measurements. Against six measured amorphous oxides with Sn or Mg, HSE06's gaps were on average 31% too narrow, and HISS's and DD-PBE0's 12 and 15% off (root mean squares). What follows is of the same method in oxides of In, Ga and Zn alone. We found no measured thermodynamic level or formation energy of this defect in an amorphous film, so those and their trends with composition are unchecked. r²SCAN and HSE06 make H a shallow donor in crystalline ZnO, In₂O₃ and β-Ga₂O₃, as H or muonium is observed to be, while DD-PBE0 and HISS put its (+1/−1) level 0.3 eV under β-Ga₂O₃'s conduction edge. In dense amorphous InGaZnO₄ each method makes the lowest H⁺ stabler than the lowest H⁻ up to the conduction edge, in all eight cells, and in HSE06 no neutral atom was stable at any of 58 sites, as measured carriers and muons imply. A hydroxyl beside two trapped electrons, which was searched after that check, is stabler than the cell's lowest H⁺ at the edge in one of them in DD-PBE0 and HISS, and in none in r²SCAN or HSE06. With no bar set, H⁻'s filled level there (at the 50 or so sites where it stood out from the valence band) was on average 27% shallower in HSE06 than a measured state that grows with H but may be OH's, and 3 to 6% deeper in HISS and DD-PBE0. Five of hydrogen's harmonic wavenumbers in crystalline ZnO and In₂O₃ were 5.3% from measured ones in r²SCAN (root mean square, with the stretches' anharmonicity taken out), which just misses our bar of 5%. HSE06's gap of amorphous InGaZnO₄ is 21% under measured ones, and DD-PBE0's and HISS's are 8 to 9% over.", "cell": {"name": "cell 2", "atoms": "In56 W4 O96", "side_Å": 12.72, "film's_density_g/cm³": 7.04, "defects_per_cm³": "5e+20"}, "table_in_r²SCAN": {"columns": "the O and its metals; and at its lowest minimum, H's distances to that O and to the next in Å, the furthest move of an atom of the film in Å, and the energy. Energies are in eV, over the table's lowest.", "rows": ["61 In4 0.980 1.80 0.5 0.71", "62 In3 0.980 1.88 0.2 0.33", "63 In4 0.971 1.97 0.6 0.63", "64 In2W 0.990 1.68 0.4 0.85", "65 In3 0.991 1.70 0.5 0.21", "66 In2W 0.984 2.16 0.2 1.04", "67 In3 0.969 2.26 0.3 0.11", "68 In4 0.974 2.04 0.6 0.47", "69 In3 0.996 1.80 1.0 0.61", "70 In2W 0.969 2.23 0.9 0.80", "71 In4 1.048 1.46 0.5 0.65", "72 In4 0.973 1.97 0.7 0.63", "73 In3 1.047 1.48 0.8 0.27", "74 In2W 1.009 1.66 0.4 0.92", "75 In4 0.991 1.71 1.0 0.53", "76 In4 0.982 1.87 0.5 0.74", "77 In2W 1.008 1.71 0.4 0.33", "78 In3 0.989 1.85 0.2 0.36", "79 In2W 0.970 2.47 0.6 1.05", "80 In4 0.986 1.82 0.4 0.38", "81 In4 1.047 1.42 0.7 0.41", "82 In4 0.993 1.64 0.5 0.26", "83 In4 0.970 2.15 1.7 0.73", "84 In4 1.037 1.51 0.5 0.87", "85 In4 0.976 1.94 0.6 0.29", "86 In3 0.992 1.60 0.2 0.41", "87 In3 0.991 1.81 0.4 0.40", "88 In4 0.973 2.12 0.5 0.35", "89 In4 1.015 1.67 0.5 0.51", "90 In4 0.995 1.84 0.5 1.28", "91 In4 0.974 1.97 0.2 0.28", "92 In3 0.971 2.46 0.3 0.31", "93 In3 0.972 2.33 0.3 0.48", "95 In4 0.998 1.61 1.0 0.10", "96 In4 0.989 1.80 0.9 0.60", "97 In4 0.988 1.71 0.6 0.77", "98 In4 1.020 1.43 0.4 0.70", "99 In2W 1.011 1.55 0.6 1.06", "100 In4 1.005 1.63 0.4 0.49", "101 In4 0.986 1.68 0.4 0.99", "102 In4 0.983 1.73 0.6 0.78", "104 In2W 1.004 1.66 0.2 1.31", "105 In3W 0.998 1.72 0.9 0.80", "106 In3 0.971 2.39 0.3 0.01", "107 In3W 0.981 1.84 0.4 0.56", "108 In4 0.979 1.98 0.5 0.17", "109 In3 0.971 2.17 1.1 0.26", "110 In3 0.969 2.48 0.2 0.78", "111 In4 0.971 2.13 0.5 0.56", "112 In4 0.995 1.69 0.4 0.68", "113 In4 0.995 1.74 0.5 0.99", "114 In3 0.972 2.45 0.2 0.26", "115 In4 1.018 1.58 0.4 0.75", "116 In2W 1.001 1.76 0.4 0.50", "117 In3 0.979 1.89 0.3 0.34", "118 In4 0.991 1.85 0.5 1.19", "119 In4 1.063 1.39 0.7 0.44", "120 InW2 1.053 1.49 0.4 0.83", "121 In3 0.975 1.98 0.5 0.15", "122 In3 0.985 1.87 0.5 0.04", "123 In4 0.989 2.00 0.7 0.65", "124 In2W 1.012 1.56 0.4 0.71", "125 In4 0.979 1.83 0.4 0.89", "126 In4 0.992 1.60 1.3 0.32", "127 In4 0.985 1.79 0.7 0.39", "128 In3 0.972 2.54 0.3 0.49", "129 In4 0.989 1.75 0.9 0.00", "130 In4 0.988 1.59 0.9 0.26", "131 In4 0.991 1.81 1.4 0.28", "132 In4 0.970 2.46 1.2 0.64", "133 In4 0.995 1.75 0.4 0.34", "134 InW 0.998 1.68 1.2 1.02", "135 In3 0.985 1.88 0.4 0.41", "136 In4 1.036 1.48 0.5 0.36", "137 In2W 0.981 2.12 0.6 0.75", "138 In4 0.983 1.86 0.8 0.82", "139 In3 0.968 2.41 0.2 0.54", "140 In4 0.973 2.25 0.8 0.52", "141 In3 0.990 1.78 0.3 0.35", "142 In4 1.015 1.62 1.2 0.70", "143 In2W 0.975 2.17 1.0 0.83", "144 In4 0.973 2.41 0.8 0.59", "145 In3 0.972 2.33 0.3 0.63", "146 In2W 0.979 1.90 0.6 1.28", "147 In4 0.980 1.73 0.7 0.60", "148 In3 1.002 1.68 0.9 0.48", "149 In4 0.975 2.14 0.6 1.06", "150 In2W 0.996 1.61 0.2 0.96", "151 In3 0.980 1.84 0.3 0.42", "152 In4 1.004 1.67 1.0 0.54", "153 In2W 0.977 2.08 1.0 0.87", "154 In3 0.996 1.77 0.5 0.81", "155 In4 1.040 1.47 0.4 1.12"], "mean_eV": 0.59, "standard_deviation_eV": 0.3, "mean_by_metals_eV": {"In3": "0.38 at 25 sites", "In4": "0.59 at 49 sites", "In2W": "0.88 at 15 sites"}}, "O_on_which_no_minimum_was_kept": {"InW": 1, "In2W": 1, "In4": 1}, "cell's_gap_eV": {"r²SCAN": 1.27, "HSE06": 2.22, "DD-PBE0": 2.82, "HISS": 3.14, "HSE06, relaxed": 2.28}, "lowest_at_charge_+1": [{"site": "O 129 (In4)", "its_metals_in_the_perfect_film_(and_how_many_O_each_has)": "In at 2.11 Å (6 O), In at 2.18 Å (6 O), In at 2.18 Å (6 O), In at 2.22 Å (6 O)", "hydrogen_is": "a hydroxyl", "hydrogen": [{"nearest_O_Å": 0.988, "next_O_Å": 1.75, "between_those_O_Å": 2.71, "nearest_O's_metals": "In at 2.16 Å (6 O), In at 2.26 Å (6 O), In at 2.28 Å (6 O)", "Bader_charge_e": 0.6}], "H's_wavenumbers_cm⁻¹": [3242, 1151, 865], "film's_change": {"furthest_move": "In by 0.92 Å", "move_over_0.5_Å": "3 In and 2 O", "bonds_broken": "5 In–O", "bonds_made": "5 In–O"}, "atoms_within_3.5_Å_xyz": "H 0.00 0.00 0.00; O 0.24 -0.06 -0.96; O -0.47 0.58 1.58; O 2.28 -0.26 0.79; In -0.19 2.15 -1.30; In -0.16 -2.14 -1.43; In 0.71 -1.24 2.24; O 0.28 -2.70 0.63; In 2.47 -0.06 -1.29; In 1.58 1.79 1.58; O 1.91 2.02 -0.72; O -2.06 -1.21 -1.79; In -2.23 -0.37 2.32; O 0.12 3.20 0.81; O -2.15 2.56 -0.83; O 2.12 -2.33 -1.50", "formation_energy_eV": {"r²SCAN": -1.23, "HSE06": -1.1, "DD-PBE0": -0.83, "HISS": -0.7, "HSE06, relaxed": -1.05}}, {"site": "O 106 (In3)", "its_metals_in_the_perfect_film_(and_how_many_O_each_has)": "In at 2.06 Å (6 O), In at 2.12 Å (5 O), In at 2.17 Å (6 O)", "hydrogen_is": "a hydroxyl", "hydrogen": [{"nearest_O_Å": 0.97, "next_O_Å": 2.39, "between_those_O_Å": 2.87, "nearest_O's_metals": "In at 2.16 Å (6 O), In at 2.31 Å (5 O), In at 2.36 Å (6 O)", "Bader_charge_e": 0.58}], "H's_wavenumbers_cm⁻¹": [3670, 874, 713], "film's_change": {"furthest_move": "O by 0.26 Å"}, "atoms_within_3.5_Å_xyz": "H 0.00 0.00 0.00; O 0.69 -0.23 -0.64; O 0.42 2.19 0.88; O 0.66 -0.62 2.27; O -1.94 -0.02 1.67; In 1.21 2.03 -1.06; In 2.38 -0.90 0.52; In 0.14 -2.42 -1.13; In -0.48 1.29 2.47; O -0.52 1.86 -2.25; O -1.68 -2.47 -0.12; O -0.84 -1.31 -2.65; In -1.24 -1.94 2.10; O 2.98 1.26 0.26; O 1.59 -2.86 0.31; In -2.70 -1.11 -1.66", "formation_energy_eV": {"r²SCAN": -1.22, "HSE06": -1.09, "DD-PBE0": -0.82, "HISS": -0.74, "HSE06, relaxed": -1.02}}, {"site": "O 129 (In4)", "its_metals_in_the_perfect_film_(and_how_many_O_each_has)": "In at 2.11 Å (6 O), In at 2.18 Å (6 O), In at 2.18 Å (6 O), In at 2.22 Å (6 O)", "hydrogen_is": "a hydroxyl", "hydrogen": [{"nearest_O_Å": 0.989, "next_O_Å": 1.74, "between_those_O_Å": 2.71, "nearest_O's_metals": "In at 2.17 Å (6 O), In at 2.25 Å (6 O), In at 2.28 Å (6 O)", "Bader_charge_e": 0.6}], "H's_wavenumbers_cm⁻¹": [3221, 1156, 875], "film's_change": {"furthest_move": "O by 0.93 Å", "move_over_0.5_Å": "3 O and 3 In", "bonds_broken": "7 In–O", "bonds_made": "7 In–O"}, "atoms_within_3.5_Å_xyz": "H 0.00 0.00 0.00; O 0.26 -0.07 -0.95; O -0.47 0.58 1.58; O 2.29 -0.25 0.81; In -0.16 2.15 -1.33; In -0.15 -2.15 -1.40; In 0.71 -1.24 2.26; In 2.49 -0.08 -1.27; O 0.29 -2.71 0.66; In 1.60 1.78 1.52; O 1.94 2.01 -0.77; O -2.05 -1.21 -1.75; In -2.23 -0.38 2.32; O 0.14 3.18 0.78; O -2.12 2.55 -0.80; O 2.14 -2.33 -1.47", "formation_energy_eV": {"r²SCAN": -1.21, "HSE06": -1.12, "DD-PBE0": -0.85, "HISS": -0.78, "HSE06, relaxed": -1.06}}, {"site": "O 129 (In4)", "its_metals_in_the_perfect_film_(and_how_many_O_each_has)": "In at 2.11 Å (6 O), In at 2.18 Å (6 O), In at 2.18 Å (6 O), In at 2.22 Å (6 O)", "hydrogen_is": "a hydroxyl", "hydrogen": [{"nearest_O_Å": 0.993, "next_O_Å": 1.71, "between_those_O_Å": 2.68, "nearest_O's_metals": "In at 2.18 Å (6 O), In at 2.23 Å (6 O), In at 2.26 Å (6 O)", "Bader_charge_e": 0.6}], "H's_wavenumbers_cm⁻¹": [3152, 1167, 878], "film's_change": {"furthest_move": "In by 0.80 Å", "move_over_0.5_Å": "2 In", "bonds_broken": "2 In–O", "bonds_made": "3 In–O"}, "atoms_within_3.5_Å_xyz": "H 0.00 0.00 0.00; O 0.28 -0.10 -0.95; O -0.53 0.57 1.52; In -0.13 2.11 -1.26; In 0.69 -1.19 2.13; O 2.38 -0.88 0.68; In -0.15 -2.17 -1.47; In 2.49 -0.12 -1.26; O 1.99 1.94 -0.56; O 0.22 -2.80 0.58; O -2.03 -1.22 -1.81; In -2.25 -0.40 2.29; In 1.66 2.15 1.80; O 0.12 3.23 0.81; O -2.11 2.53 -0.83; O -0.59 1.25 -3.19", "formation_energy_eV": {"r²SCAN": -1.16, "HSE06": -0.96, "DD-PBE0": -0.7, "HISS": -0.5, "HSE06, relaxed": -1.05}, "notes": ["Converging it again in HSE06 moved an atom by 0.6 Å, to the same structure as another site, so the two count once in relaxed HSE06."]}, {"site": "O 95 (In4)", "its_metals_in_the_perfect_film_(and_how_many_O_each_has)": "In at 2.16 Å (6 O), In at 2.18 Å (6 O), In at 2.20 Å (6 O), In at 2.22 Å (6 O)", "hydrogen_is": "a hydroxyl", "hydrogen": [{"nearest_O_Å": 0.997, "next_O_Å": 1.62, "between_those_O_Å": 2.61, "nearest_O's_metals": "In at 2.23 Å (7 O), In at 2.23 Å (6 O), In at 2.37 Å (6 O)", "Bader_charge_e": 0.61}], "H's_wavenumbers_cm⁻¹": [3036, 1213, 995], "film's_change": {"furthest_move": "In by 0.96 Å", "move_over_0.5_Å": "1 In and 3 O", "bonds_broken": "5 In–O", "bonds_made": "3 In–O"}, "atoms_within_3.5_Å_xyz": "H 0.00 0.00 0.00; O 0.85 0.07 -0.52; O -1.39 0.03 0.84; O 0.81 -0.91 2.04; In -0.72 1.93 1.22; In 1.62 -1.95 0.05; O -1.27 2.11 -0.86; O -1.20 -0.11 -2.51; In 0.60 1.17 -2.45; In -2.63 0.42 -0.86; O 1.32 2.26 1.51; In 2.75 1.27 0.21; O 3.23 -0.76 0.71; O 0.25 -3.40 0.56; O 1.68 -2.25 -2.06", "formation_energy_eV": {"r²SCAN": -1.13, "HSE06": -1.11, "DD-PBE0": -0.82, "HISS": -0.81, "HSE06, relaxed": -1.04}}], "lowest_H⁻_at_charge_−1,_from_147_starts": [{"hydrogen_is": "H on metal", "hydrogen": [{"nearest_O_Å": 2.59, "its_metals": "In at 1.76 Å (5 O), In at 1.99 Å (4 O)", "Bader_charge_e": -0.41}], "H's_wavenumbers_cm⁻¹": [1740, 832, 569], "film's_change": {"furthest_move": "O by 1.11 Å", "move_over_0.5_Å": "1 O", "bonds_broken": "1 In–O", "bonds_made": "1 In–O"}, "atoms_within_3.5_Å_xyz": "H 0.00 0.00 0.00; In -1.59 0.34 0.66; In 1.32 -1.49 0.04; O 2.36 -0.02 -1.07; O -0.35 -2.63 -0.29; O 1.44 1.57 1.71; O -1.23 2.44 -0.43; O -2.48 -0.06 -1.42; O 1.41 -1.53 2.12; O -1.11 0.68 2.71; O -0.22 -1.46 -2.82; In 0.32 3.11 0.84; O -2.46 -1.50 1.51; In 1.11 0.08 -3.10; In 3.03 1.29 0.46; In 0.91 0.23 3.30; O 0.87 2.01 -2.66", "formation_energy_eV": {"r²SCAN": 0.76, "HSE06": 0.63, "DD-PBE0": 0.35, "HISS": 0.17, "HSE06, relaxed": 0.6}}, {"hydrogen_is": "H on metal", "hydrogen": [{"nearest_O_Å": 2.611, "its_metals": "In at 1.89 Å (4 O), In at 2.17 Å (5 O)", "Bader_charge_e": -0.45}], "H's_wavenumbers_cm⁻¹": [1267, 747, 664], "film's_change": {"furthest_move": "In by 0.44 Å", "bonds_broken": "1 In–O", "bonds_made": "1 In–O"}, "atoms_within_3.5_Å_xyz": "H 0.00 0.00 0.00; In -0.45 1.49 -1.07; In -0.74 -1.77 -1.02; O -1.58 0.00 -2.08; O -2.47 1.03 0.75; O 1.45 1.33 -2.03; O -0.15 -0.93 2.80; O 2.25 1.38 1.40; O 2.81 -1.02 -0.35; In -1.77 0.30 2.54; O 1.04 -2.04 -2.16; O 0.28 -3.17 0.46; O -2.56 -1.94 -0.05; In 3.05 1.09 -0.53; In 1.41 0.43 2.98; O -1.14 3.17 0.07", "formation_energy_eV": {"r²SCAN": 0.93, "HSE06": 0.86, "DD-PBE0": 0.58, "HISS": 0.47, "HSE06, relaxed": 0.81}}], "level_(+1/−1)_with_H⁻_alone_at_−1,_from_the_conduction_edge_eV": {"r²SCAN": 0.99, "HSE06": 0.88, "DD-PBE0": 0.6, "HISS": 0.49, "HSE06, relaxed": 0.83}, "methods_agree_on_its_sign": true, "lowest_hydroxyls_beside_two_trapped_electrons_at_charge_−1,_from_330_starts": [{"hydrogen_is": "a hydroxyl", "hydrogen": [{"nearest_O_Å": 0.99, "next_O_Å": 1.79, "between_those_O_Å": 2.76, "nearest_O's_metals": "In at 2.18 Å (5 O), In at 2.27 Å (6 O)", "Bader_charge_e": 0.6}], "trapped_electrons": {"of_the_highest_filled_level": "In with 4 O has 20% (and gains 0.63 e), In with 5 O has 13% (and gains 0.40 e)", "closest_of_those_metals": "In–In at 2.93 Å, against 3.41 in the perfect film"}, "H's_wavenumbers_cm⁻¹": [3224, 1076, 938], "film's_change": {"furthest_move": "O by 3.00 Å", "move_over_0.5_Å": "2 O", "bonds_broken": "3 In–O", "bonds_made": "3 In–O"}, "atoms_within_3.5_Å_xyz": "H 0.00 0.00 0.00; O -0.96 0.26 0.02; O 1.65 -0.54 -0.40; In -1.76 -1.45 -1.24; In -1.44 1.85 -1.39; In 2.19 1.44 -0.89; O 0.49 1.63 -2.27; In 0.52 0.91 2.71; O -0.71 -2.84 0.25; O 0.06 -1.70 -2.39; In 1.10 -2.66 -0.84; O -1.01 -0.57 2.93; O 1.63 -1.16 2.51; O -2.54 0.33 -2.29; In -0.25 -2.45 2.45", "formation_energy_eV": {"r²SCAN": 0.27, "HSE06": 0.14, "DD-PBE0": -0.14, "HISS": -0.06, "HSE06, relaxed": 0.1}, "notes": ["Here, in r²SCAN, the highest filled level lies over the conduction edge or within 0.3 eV of it, so in a larger cell the band may take its electrons.", "The film doesn't go back once this form is undone, but in r²SCAN stays 1.11 eV over where it began, which could hide a gain of its own."]}, {"hydrogen_is": "a hydroxyl", "hydrogen": [{"nearest_O_Å": 0.971, "next_O_Å": 2.06, "between_those_O_Å": 2.64, "nearest_O's_metals": "In at 2.12 Å (6 O), In at 2.17 Å (6 O)", "Bader_charge_e": 0.6}], "trapped_electrons": {"of_the_highest_filled_level": "In with 5 O has 20% (and gains 0.58 e), In with 3 O has 16% (and gains 0.45 e)", "closest_of_those_metals": "In–In at 2.78 Å, against 3.57 in the perfect film"}, "H's_wavenumbers_cm⁻¹": [3644, 907, 772], "film's_change": {"furthest_move": "O by 1.37 Å", "move_over_0.5_Å": "2 O and 1 In", "bonds_broken": "2 In–O", "bonds_made": "1 In–O"}, "atoms_within_3.5_Å_xyz": "H 0.00 0.00 0.00; O -0.77 -0.41 -0.43; O 1.61 0.44 -1.21; O 0.44 -1.05 1.95; In -0.94 -2.15 0.77; In -0.06 -0.34 -2.48; O -0.95 2.38 -0.38; In -2.41 1.34 0.80; O 2.38 -1.98 -0.08; In 1.13 2.50 -1.69; W 3.17 -0.50 -0.72; O -3.36 -0.43 0.39; O -0.33 1.69 -3.00", "formation_energy_eV": {"r²SCAN": 0.38, "HSE06": 0.19, "DD-PBE0": -0.08, "HISS": -0.09, "HSE06, relaxed": 0.09}, "notes": ["Here, in r²SCAN, the highest filled level lies over the conduction edge or within 0.3 eV of it, so in a larger cell the band may take its electrons.", "The film doesn't go back once this form is undone, but in r²SCAN stays 0.17 eV over where it began, which could hide a gain of its own."]}], "that_level_with_the_lower_of_H⁻_and_a_hydroxyl_beside_two_trapped_electrons_eV": {"r²SCAN": 0.75, "HSE06": 0.63, "DD-PBE0": 0.36, "HISS": 0.36, "HSE06, relaxed": 0.58}, "methods_agree_on_that_one's_sign": true, "note_on_it": "In r²SCAN it rests on a shallow trap, whose electrons the band may take in a larger cell.", "notes": ["The defect was undone at 71 minima of charge +1, and the film gained under 0.05 eV at each."], "run_times": ["rough r²SCAN relaxations of a search, in our DFT code, 162 runs (156 to 157 atoms): 116 to 3,074 s each on 4 vCPUs (AMD EPYC, Intel Xeon).", "r²SCAN single points at the search's sites, with the search for lower states, in our DFT code, 4 runs (157 atoms): 119 to 148 s each on one H100.", "r²SCAN relaxation and single point, in our DFT code, 14 runs (156 to 157 atoms): 196 to 978 s each on 8 vCPUs (AMD EPYC, Intel Xeon).", "single points in HSE06, DD-PBE0, HISS, with the search for lower states, in our DFT code, 31 runs (156 to 157 atoms): 41 to 81 s each on one H100.", "HSE06 relaxation and single point, in our DFT code, 12 runs (156 to 157 atoms): 24 to 36 s each on one H100.", "single points in r²SCAN, HSE06, DD-PBE0, HISS, with the search for lower states, in our DFT code (156 atoms): 179 s on one H100.", "single points in HSE06, with the search for lower states, in our DFT code (156 atoms): 39 s on one H100.", "the whole cell's rough r²SCAN force constants, by finite differences, in our DFT code, 26 runs (157 atoms): 115 to 159 s each on one H100.", "r²SCAN saddle search and single point, in our DFT code, 19 runs (157 atoms): 240 to 999 s each on 8 vCPUs (AMD EPYC, Intel Xeon).", "HSE06 saddle search and single point, in our DFT code, 19 runs (157 atoms): 31 to 80 s each on one H100.", "the molecule H₂ in each method, in our DFT code (2 atoms): 312 s on 8 vCPUs (Intel Xeon).", "r²SCAN force constants by finite differences, in our DFT code, 11 runs (157 atoms): 231 to 1,023 s each on 8 vCPUs (AMD EPYC, Intel Xeon)."]}